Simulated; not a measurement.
{"series": "dissociative adsorption, as the top layers change (reaction: SiH₃CH₃(g) → SiH₂CH₃* + H*; crystal: Ge; face: (001)-2×1; cover of the other sites: none; site: the two atoms of one dimer)", "what_changes": "the top layers", "about": "These values are gathered from the members' own records, and the series may have further members that aren't given here. A pair of members is compared in the methods that have both. The methods disagree on it if two put it in opposite orders, each by more than any stated margin, and it's otherwise too close to tell if one is within that margin. Signs are counted likewise. A percentage is null where the mean size is within the margin. Agreement between methods doesn't show that they're right.", "quantities": [{"quantity": "the barrier from the lowest earlier minimum on the surface to the saddle, in eV", "methods_and_checks": ["Plane-wave PAW DFT on slabs in the DFT code, with no zero-point terms. A learned potential proposed the structures, r²SCAN+rVV10 converged them, and any other method is a single point on those. This sort of step missed our check against measurements. Against 3 measured activation energies of hydrides' and HCl's sticking on Si(001) and Ge(001), with zero-point terms added and the lowest of our mechanisms for each, r²SCAN+rVV10 was off by 0.33 eV on average (98% of their mean size), and too low in each. On the same structures the error was 0.26 eV (77%) in HSE06-D3(BJ), 0.21 eV (62%) in rev-vdW-DF2, 0.19 eV (57%) in RPBE. An apparent activation energy of sticking is only a rough measure of the saddle's energy from the gas. RPBE has no dispersion term, so can put a state that dispersion binds, as it does a large adsorbed molecule, far too high. The methods' agreement is therefore also counted without it."], "members": [{"member": "the crystal's own, at the two atoms of one dimer (bare Ge and bare Ge)", "r²SCAN+rVV10": 0.6, "HSE06-D3(BJ)": 0.72, "rev-vdW-DF2": 0.69, "RPBE": 0.5}, {"member": "with its top layer of Si, at the two atoms of one dimer (bare Si and bare Si)", "r²SCAN+rVV10": 0.27, "HSE06-D3(BJ)": 0.31, "rev-vdW-DF2": 0.36, "RPBE": 0.19}], "agreement": {"margin": 0.03, "all methods but RPBE": {"on_each_member's_sign": {"agree": 2, "disagree": 0}, "on_each_pair's_order": {"agree": 1, "disagree": 0}}, "all methods": {"on_each_member's_sign": {"agree": 2, "disagree": 0}, "on_each_pair's_order": {"agree": 1, "disagree": 0}}, "HSE06-D3(BJ) against r²SCAN+rVV10": {"on_each_member's_sign": {"agree": 2, "disagree": 0}, "on_each_pair's_order": {"agree": 1, "disagree": 0}, "mean_difference": 0.08, "mean_absolute_difference_as_percent_of_the_mean_size": 18.4, "mean_absolute_difference_in_changes_between_members_as_percent_of_their_mean_size": 24.2}, "rev-vdW-DF2 against r²SCAN+rVV10": {"on_each_member's_sign": {"agree": 2, "disagree": 0}, "on_each_pair's_order": {"agree": 1, "disagree": 0}, "mean_difference": 0.09, "mean_absolute_difference_as_percent_of_the_mean_size": 20.7, "mean_absolute_difference_in_changes_between_members_as_percent_of_their_mean_size": 0.0}, "RPBE against r²SCAN+rVV10": {"on_each_member's_sign": {"agree": 2, "disagree": 0}, "on_each_pair's_order": {"agree": 1, "disagree": 0}, "mean_difference": -0.09, "mean_absolute_difference_as_percent_of_the_mean_size": 20.7, "mean_absolute_difference_in_changes_between_members_as_percent_of_their_mean_size": 6.1}}}, {"quantity": "the largest rise on the whole way from the reactants to the products, any desorption included, in eV", "methods_and_checks": ["Plane-wave PAW DFT on slabs in the DFT code, with no zero-point terms. A learned potential proposed the structures, r²SCAN+rVV10 converged them, and any other method is a single point on those. This sort of step missed our check against measurements. Against 3 measured activation energies of hydrides' and HCl's sticking on Si(001) and Ge(001), with zero-point terms added and the lowest of our mechanisms for each, r²SCAN+rVV10 was off by 0.33 eV on average (98% of their mean size), and too low in each. On the same structures the error was 0.26 eV (77%) in HSE06-D3(BJ), 0.21 eV (62%) in rev-vdW-DF2, 0.19 eV (57%) in RPBE. An apparent activation energy of sticking is only a rough measure of the saddle's energy from the gas. RPBE has no dispersion term, so can put a state that dispersion binds, as it does a large adsorbed molecule, far too high. The methods' agreement is therefore also counted without it."], "members": [{"member": "the crystal's own, at the two atoms of one dimer (bare Ge and bare Ge)", "r²SCAN+rVV10": 0.6, "HSE06-D3(BJ)": 0.72, "rev-vdW-DF2": 0.69, "RPBE": 0.77}, {"member": "with its top layer of Si, at the two atoms of one dimer (bare Si and bare Si)", "r²SCAN+rVV10": 0.27, "HSE06-D3(BJ)": 0.31, "rev-vdW-DF2": 0.36, "RPBE": 0.28}], "agreement": {"margin": 0.03, "all methods but RPBE": {"on_each_member's_sign": {"agree": 2, "disagree": 0}, "on_each_pair's_order": {"agree": 1, "disagree": 0}}, "all methods": {"on_each_member's_sign": {"agree": 2, "disagree": 0}, "on_each_pair's_order": {"agree": 1, "disagree": 0}}, "HSE06-D3(BJ) against r²SCAN+rVV10": {"on_each_member's_sign": {"agree": 2, "disagree": 0}, "on_each_pair's_order": {"agree": 1, "disagree": 0}, "mean_difference": 0.08, "mean_absolute_difference_as_percent_of_the_mean_size": 18.4, "mean_absolute_difference_in_changes_between_members_as_percent_of_their_mean_size": 24.2}, "rev-vdW-DF2 against r²SCAN+rVV10": {"on_each_member's_sign": {"agree": 2, "disagree": 0}, "on_each_pair's_order": {"agree": 1, "disagree": 0}, "mean_difference": 0.09, "mean_absolute_difference_as_percent_of_the_mean_size": 20.7, "mean_absolute_difference_in_changes_between_members_as_percent_of_their_mean_size": 0.0}, "RPBE against r²SCAN+rVV10": {"on_each_member's_sign": {"agree": 2, "disagree": 0}, "on_each_pair's_order": {"agree": 1, "disagree": 0}, "mean_difference": 0.09, "mean_absolute_difference_as_percent_of_the_mean_size": 20.7, "mean_absolute_difference_in_changes_between_members_as_percent_of_their_mean_size": 48.5}}}, {"quantity": "the saddle's energy from the gas, in eV", "methods_and_checks": ["Plane-wave PAW DFT on slabs in the DFT code, with no zero-point terms. A learned potential proposed the structures, r²SCAN+rVV10 converged them, and any other method is a single point on those. This sort of step missed our check against measurements. Against 3 measured activation energies of hydrides' and HCl's sticking on Si(001) and Ge(001), with zero-point terms added and the lowest of our mechanisms for each, r²SCAN+rVV10 was off by 0.33 eV on average (98% of their mean size), and too low in each. On the same structures the error was 0.26 eV (77%) in HSE06-D3(BJ), 0.21 eV (62%) in rev-vdW-DF2, 0.19 eV (57%) in RPBE. An apparent activation energy of sticking is only a rough measure of the saddle's energy from the gas. RPBE has no dispersion term, so can put a state that dispersion binds, as it does a large adsorbed molecule, far too high. The methods' agreement is therefore also counted without it."], "members": [{"member": "the crystal's own, at the two atoms of one dimer (bare Ge and bare Ge)", "r²SCAN+rVV10": 0.09, "HSE06-D3(BJ)": 0.08, "rev-vdW-DF2": 0.31, "RPBE": 0.77}, {"member": "with its top layer of Si, at the two atoms of one dimer (bare Si and bare Si)", "r²SCAN+rVV10": -0.33, "HSE06-D3(BJ)": -0.4, "rev-vdW-DF2": -0.15, "RPBE": 0.28}], "agreement": {"margin": 0.03, "all methods but RPBE": {"on_each_member's_sign": {"agree": 2, "disagree": 0}, "on_each_pair's_order": {"agree": 1, "disagree": 0}}, "all methods": {"on_each_member's_sign": {"agree": 1, "disagree": 1}, "on_each_pair's_order": {"agree": 1, "disagree": 0}}, "HSE06-D3(BJ) against r²SCAN+rVV10": {"on_each_member's_sign": {"agree": 2, "disagree": 0}, "on_each_pair's_order": {"agree": 1, "disagree": 0}, "mean_difference": -0.04, "mean_absolute_difference_as_percent_of_the_mean_size": 19.0, "mean_absolute_difference_in_changes_between_members_as_percent_of_their_mean_size": 14.3}, "rev-vdW-DF2 against r²SCAN+rVV10": {"on_each_member's_sign": {"agree": 2, "disagree": 0}, "on_each_pair's_order": {"agree": 1, "disagree": 0}, "mean_difference": 0.2, "mean_absolute_difference_as_percent_of_the_mean_size": 95.2, "mean_absolute_difference_in_changes_between_members_as_percent_of_their_mean_size": 9.5}, "RPBE against r²SCAN+rVV10": {"on_each_member's_sign": {"agree": 1, "disagree": 1}, "on_each_pair's_order": {"agree": 1, "disagree": 0}, "mean_difference": 0.645, "mean_absolute_difference_as_percent_of_the_mean_size": 307.1, "mean_absolute_difference_in_changes_between_members_as_percent_of_their_mean_size": 16.7}}}, {"quantity": "the adsorption energy, in eV", "methods_and_checks": ["Plane-wave PAW DFT on slabs in the DFT code, with no zero-point terms. A learned potential proposed the structures, r²SCAN+rVV10 converged them, and any other method is a single point on those. This sort of step missed our check against measurements. Against 3 measured activation energies of hydrides' and HCl's sticking on Si(001) and Ge(001), with zero-point terms added and the lowest of our mechanisms for each, r²SCAN+rVV10 was off by 0.33 eV on average (98% of their mean size), and too low in each. On the same structures the error was 0.26 eV (77%) in HSE06-D3(BJ), 0.21 eV (62%) in rev-vdW-DF2, 0.19 eV (57%) in RPBE. An apparent activation energy of sticking is only a rough measure of the saddle's energy from the gas. RPBE has no dispersion term, so can put a state that dispersion binds, as it does a large adsorbed molecule, far too high. The methods' agreement is therefore also counted without it."], "members": [{"member": "the crystal's own, at the two atoms of one dimer (bare Ge and bare Ge)", "r²SCAN+rVV10": -0.5, "HSE06-D3(BJ)": -0.64, "rev-vdW-DF2": -0.38, "RPBE": 0.27}, {"member": "with its top layer of Si, at the two atoms of one dimer (bare Si and bare Si)", "r²SCAN+rVV10": -0.6, "HSE06-D3(BJ)": -0.71, "rev-vdW-DF2": -0.51, "RPBE": 0.09}], "agreement": {"margin": 0.03, "all methods but RPBE": {"on_each_member's_sign": {"agree": 2, "disagree": 0}, "on_each_pair's_order": {"agree": 1, "disagree": 0}}, "all methods": {"on_each_member's_sign": {"agree": 0, "disagree": 2}, "on_each_pair's_order": {"agree": 1, "disagree": 0}}, "HSE06-D3(BJ) against r²SCAN+rVV10": {"on_each_member's_sign": {"agree": 2, "disagree": 0}, "on_each_pair's_order": {"agree": 1, "disagree": 0}, "mean_difference": -0.125, "mean_absolute_difference_as_percent_of_the_mean_size": 22.7, "mean_absolute_difference_in_changes_between_members_as_percent_of_their_mean_size": 30.0}, "rev-vdW-DF2 against r²SCAN+rVV10": {"on_each_member's_sign": {"agree": 2, "disagree": 0}, "on_each_pair's_order": {"agree": 1, "disagree": 0}, "mean_difference": 0.105, "mean_absolute_difference_as_percent_of_the_mean_size": 19.1, "mean_absolute_difference_in_changes_between_members_as_percent_of_their_mean_size": 30.0}, "RPBE against r²SCAN+rVV10": {"on_each_member's_sign": {"agree": 0, "disagree": 2}, "on_each_pair's_order": {"agree": 1, "disagree": 0}, "mean_difference": 0.73, "mean_absolute_difference_as_percent_of_the_mean_size": 132.7, "mean_absolute_difference_in_changes_between_members_as_percent_of_their_mean_size": 80.0}}}, {"quantity": "the reaction energy, in eV", "methods_and_checks": ["Plane-wave PAW DFT on slabs in the DFT code, with no zero-point terms. A learned potential proposed the structures, r²SCAN+rVV10 converged them, and any other method is a single point on those. This sort of step missed our check against measurements. Against 3 measured activation energies of hydrides' and HCl's sticking on Si(001) and Ge(001), with zero-point terms added and the lowest of our mechanisms for each, r²SCAN+rVV10 was off by 0.33 eV on average (98% of their mean size), and too low in each. On the same structures the error was 0.26 eV (77%) in HSE06-D3(BJ), 0.21 eV (62%) in rev-vdW-DF2, 0.19 eV (57%) in RPBE. An apparent activation energy of sticking is only a rough measure of the saddle's energy from the gas. RPBE has no dispersion term, so can put a state that dispersion binds, as it does a large adsorbed molecule, far too high. The methods' agreement is therefore also counted without it."], "members": [{"member": "the crystal's own, at the two atoms of one dimer (bare Ge and bare Ge)", "r²SCAN+rVV10": -1.61, "HSE06-D3(BJ)": -1.69, "rev-vdW-DF2": -1.23, "RPBE": -0.79}, {"member": "with its top layer of Si, at the two atoms of one dimer (bare Si and bare Si)", "r²SCAN+rVV10": -2.36, "HSE06-D3(BJ)": -2.41, "rev-vdW-DF2": -2.04, "RPBE": -1.62}], "agreement": {"margin": 0.03, "all methods but RPBE": {"on_each_member's_sign": {"agree": 2, "disagree": 0}, "on_each_pair's_order": {"agree": 1, "disagree": 0}}, "all methods": {"on_each_member's_sign": {"agree": 2, "disagree": 0}, "on_each_pair's_order": {"agree": 1, "disagree": 0}}, "HSE06-D3(BJ) against r²SCAN+rVV10": {"on_each_member's_sign": {"agree": 2, "disagree": 0}, "on_each_pair's_order": {"agree": 1, "disagree": 0}, "mean_difference": -0.065, "mean_absolute_difference_as_percent_of_the_mean_size": 3.3, "mean_absolute_difference_in_changes_between_members_as_percent_of_their_mean_size": 4.0}, "rev-vdW-DF2 against r²SCAN+rVV10": {"on_each_member's_sign": {"agree": 2, "disagree": 0}, "on_each_pair's_order": {"agree": 1, "disagree": 0}, "mean_difference": 0.35, "mean_absolute_difference_as_percent_of_the_mean_size": 17.6, "mean_absolute_difference_in_changes_between_members_as_percent_of_their_mean_size": 8.0}, "RPBE against r²SCAN+rVV10": {"on_each_member's_sign": {"agree": 2, "disagree": 0}, "on_each_pair's_order": {"agree": 1, "disagree": 0}, "mean_difference": 0.78, "mean_absolute_difference_as_percent_of_the_mean_size": 39.3, "mean_absolute_difference_in_changes_between_members_as_percent_of_their_mean_size": 10.7}}}]}